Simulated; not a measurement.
{"formula": "CsPbBr3", "space_group": "Pnma", "property": "surface energy and band edges", "of": {"face": "(1 0 0)", "termination": "2 Br, with Cs at 1.04 Å beneath it as cut"}, "method": {"name": "r²SCAN+rVV10 on a slab", "program": "dft"}, "notes": ["The cut breaks 6.5 Cs–Br (3.65 to 3.90 Å) and 4.3 Pb–Br (3.00 Å) bonds per nm², for the two new faces together.", "The slab is bare and stoichiometric. A learned potential (PET-OMat) chose its cut and starting positions, from which r²SCAN+rVV10 relaxed it.", "The values leave out spin–orbit coupling.", "The remaining notes are on the crystal's structure and ground state.", "A real form can lie above another if it is made at high pressure or temperature. DFT can also misrank two forms, as r²SCAN puts rutile above anatase, and hcp Co above bcc.", "Without spin–orbit coupling, the gap in r²SCAN+rVV10 of a halide of Tl or Pb is typically about 10% too narrow.", "With spin–orbit coupling a gap in r²SCAN+rVV10 is usually too narrow, so it needn't be nearer the real one than the gap without."], "caution": "Some of these results are doubtful; see the notes after them.", "structure": {"cell": {"a": 8.435, "b": 11.732, "c": 7.909}, "sites": [["Cs", "4c", 0.0725, 0.25, 0.4746], ["Pb", "4a", 0, 0, 0], ["Br", "4c", 0.4957, 0.25, 0.5696], ["Br", "8d", 0.196, 0.5361, 0.6892]], "relaxed_in": "r²SCAN+rVV10", "starting_structure": "a measured one from the Crystallography Open Database", "slab": {"atoms": 40, "thickness_A": 16.9, "surface_cell": {"a": 7.91, "b": 11.73, "gamma": 90.0}}}, "values": {"surface_energy_J_per_m2": null, "ionisation_energy_eV": null, "electron_affinity_eV": null}, "measured": ["The measured ionisation energy is 6.53 eV, from a fit of the calculated density of states, by ultraviolet photoemission, on a film (Tao et al., arXiv:1902.06646, 2019)."], "ground_state": {"method": "r²SCAN+rVV10", "program": "dft", "energy_above_hull_meV_per_atom": 14, "magnetic_order": "none"}, "notes_on_the_results": {"notes": ["More than 3.5 Å below the face, neighbouring atoms move 0.5 Å against each other as the slab relaxes, so it may no longer be a piece of this crystal. So its figures are unreliable, and none is given as a value.", "The remaining notes are on the crystal's structure and ground state.", "The crystal lies 14 meV per atom above another structure of this formula, one from the Materials Project in space group Pnma too but with its atoms arranged differently."], "on_the_method": {"known_error": "None applies, since it gives no value."}}, "run_times": {"this_property": ["The learned potential PET-OMat, first guess at the structure, which DFT may not use (20 atoms): 12 s on 4 vCPUs (Intel Xeon).", "The learned potential PET-OMat, screening and relaxations of candidate slabs, 3 runs (at most 128 atoms): from 32 s (1 face) to 5.5 min (13 faces) on 16 vCPUs (Intel Xeon), summing to 7.2 min.", "r²SCAN+rVV10 relaxation in a fixed cell, 3 runs (cell with vacuum): from 1.7 min (20 atoms, 6 k-points, 5 steps) to 6.3 min (40 atoms, 4 k-points, 6 steps) on 4 vCPUs, summing to 11 min.", "r²SCAN+rVV10 single point (40 atoms, 6 k-points, cell with vacuum): 29 s on 16 vCPUs (Intel Xeon Platinum 8488C).", "r²SCAN+rVV10 single point, 5 runs: from 12 s (20 atoms, 18 k-points) to 73 s (40 atoms, 6 k-points, cell with vacuum) on 4 vCPUs (Intel Xeon), summing to 2.9 min.", "r²SCAN+rVV10 single point, 6 runs (cell with vacuum): from 19 s (20 atoms, 9 k-points) to 57 s (60 atoms, 6 k-points) on 16 vCPUs (Intel Xeon), summing to 3.4 min.", "r²SCAN+rVV10 single point, 2 runs (20 atoms, 4 k-points, cell with vacuum): 34 to 41 s each on 4 vCPUs (Intel Xeon).", "r²SCAN+rVV10 relaxation in a fixed cell, 4 runs (cell with vacuum): from 19 s (40 atoms, 6 k-points, 5 steps) to 87 s (60 atoms, 4 k-points, 5 steps) on 16 vCPUs, summing to 3.5 min.", "r²SCAN+rVV10 single point with band energies, 3 runs (cell with vacuum): from 86 s (40 atoms, 9 k-points, bands at 16 k-points) to 2.4 min (60 atoms, 6 k-points, bands at 14 k-points) on 16 vCPUs (Intel Xeon), summing to 5.4 min.", "r²SCAN+rVV10 single point with band energies, 2 runs (20 atoms, bands at 1 k-point): 16 s (12 k-points) and 25 s (18 k-points) on 4 vCPUs (Intel Xeon).", "HSE06 single point with band energies (20 atoms, 18 k-points, bands at 1 k-point): 31 s on 32 vCPUs (Intel Xeon).", "HSE06 single point, 3 runs (4 k-points, cell with vacuum): from 43 s (20 atoms) to 3.4 min (40 atoms) on 16 vCPUs (Intel Xeon), summing to 5.0 min.", "Together these used 8.0 vCPU-hours.", "These runs were for 4 cuts of its faces together."]}}